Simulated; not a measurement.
{"formula": "RbBeCrTe3", "space_group": "Cmcm", "property": "orbital make-up of the electronic states", "method": {"name": "r²SCAN+rVV10, with Löwdin's projections of the states", "program": "our DFT code", "known_error": "In our tests on 61 crystals, our DFT code and VASP agreed within 0.05 eV on a centre and 1 point on a share nine times in ten, but another choice of orbitals often changes a share by 10 to 60% of itself, and typically moves a centre by 0.1 eV, or by 0.3 for an early metal's d and 0.7 for a metal's p."}, "notes": ["Our DFT code projects the states on free atoms' orbitals, made orthogonal by Löwdin's method, and our own script averages over energy, so counts and shares are approximate.", "A shell's centre is the mean energy of the middle 80% of its filled states, over all its element's atoms, and its marks are the means around their 10% and 90% points. Its count includes its share of the bonds, so a formally empty shell has one too.", "Energies are from the Fermi level, and states are counted down to −17 eV. A shell may have gaps between its marks, so its centre is a mean and needn't be a level. Weight in a distant band can pull a mark far out, and the centre too.", "Densities of states are of both spins, and are converged to about 5%, except beside narrow peaks and in dips. Those at the Fermi level are averaged over about 0.1 eV, so beside a steep edge they take in its tail.", "The empty d shell of Rb isn't projected on, though those of Ca, Sr and Ba are. So the other atoms' figures take in part of that weight, and can read up to about a fifth higher than they would beside one of those three.", "The rest of the states lies in shells that aren't named, such as most elements' outer s, or in no orbital, as between the atoms. Most metals' empty p shells aren't projected on, so their neighbours' counts and shares take in part of that weight.", "These states are calculated without spin–orbit coupling, which would split Rb 4p and Te 5p.", "The remaining notes are on the crystal's structure and ground state.", "r²SCAN+rVV10 can give a metal moments that are too large, or that the real one lacks, and can choose the wrong order."], "caution": "The crystal's structure or ground state is in some doubt; see the notes after the results.", "values": {"filled_shells": {"Rb 4p": {"electrons_per_atom": 6.0, "centre_eV": -11.73, "lower_mark_eV": -12.0, "upper_mark_eV": -11.3}, "Cr 3d": {"electrons_per_atom": 4.8, "centre_eV": -2.14, "lower_mark_eV": -3.9, "upper_mark_eV": -1.1}, "Te 5s": {"electrons_per_atom": 1.7, "centre_eV": -11.01, "lower_mark_eV": -12.0, "upper_mark_eV": -8.0}, "Te 5p": {"electrons_per_atom": 4.5, "centre_eV": -2.54, "lower_mark_eV": -4.5, "upper_mark_eV": -0.9}}, "states_at_the_fermi_level_per_eV_per_atom": 0.14, "mean_states_per_eV_per_atom_in_ranges_from_the_fermi_level": {"−1.5 to 0 eV": 0.53, "−0.3 to 0 eV": 0.14, "0 to 0.3 eV": 0.1, "0 to 1.5 eV": 0.17}, "shares_at_the_fermi_level_percent": {"Te 5p": 61, "Cr 3d": 31, "Te 5s": 2, "the rest": 7}, "states_at_the_fermi_level_per_eV_per_atom_of_its_element": {"Cr 3d": 0.26, "Te 5s": 0.004, "Te 5p": 0.17}}, "structure": {"cell": {"a": 4.02, "b": 15.944, "c": 10.725}, "sites": [["Rb", "4c", 0, 0.2536, 0.25], ["Be", "4c", 0, 0.5379, 0.25], ["Cr", "4a", 0, 0, 0], ["Te", "4c", 0, 0.9446, 0.25], ["Te", "8f", 0, 0.3859, 0.5529]], "relaxed_in": "r²SCAN+rVV10", "starting_structure": "a calculated one from the Open Quantum Materials Database"}, "ground_state": {"method": "r²SCAN+rVV10", "program": "our DFT code", "energy_above_hull_meV_per_atom": 14, "magnetic_order": "ferromagnetic", "kind_of_order_is_decided_in_this_method": false}, "notes_on_the_results": {"notes": ["Within 1.5 eV of the Fermi level the density of states, per eV and atom and averaged over about 0.1 eV, is highest (1.06) at the lower end of that range. Within 1.5 eV of the Fermi level it is lowest (0.082) at +0.55 eV.", "The remaining notes are on the crystal's structure and ground state.", "The magnetic order is undecided, since the lowest states are too close to rank with confidence."]}, "run_times": {"this_property": ["Our DFT code, r²SCAN+rVV10 single point with density of states (12 atoms, 324 k-points, 1,734-point k-mesh for the density of states, spin-polarised): 3.0 min on 16 vCPUs (Intel Xeon)."]}}